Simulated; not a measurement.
{"formula": "Rb6Si10O23", "space_group": "Amm2", "property": "refractive index and optical absorption", "method": {"name": "r²SCAN by independent particles, moved to HSE06's gap, without excitons, local fields, phonons or spin–orbit coupling", "program": "dft", "known_error": "In our tests on 54 crystals with direct gaps over 1.2 eV, it missed the refractive index measured below the gap by 3% on average, while Abbe numbers were about a quarter too high, and absorption near the edge was often only half the measured."}, "notes": ["The onsets share the error of HSE06's gap. In our tests on 19 crystals other than halides to which it gave over 6 eV, HSE06 missed the measured gap, mostly an edge of absorption, by 0.65 eV on average, and was usually too narrow.", "The remaining notes are on the crystal's structure and ground state.", "The gap in r²SCAN is typically 20 to 30% too narrow, by our tests."], "structure": {"cell": {"a": 8.122, "b": 16.454, "c": 9.348}, "sites": [["Rb", "2a", 0, 0, 0.0034], ["Rb", "2b", 0.5, 0, 0], ["Rb", "4d", 0, 0.121, 0.6343], ["Rb", "4e", 0.5, 0.1195, 0.6353], ["Si", "4c", 0.2001, 0, 0.3566], ["Si", "8f", 0.1898, 0.204, 0.9429], ["Si", "8f", 0.3117, 0.1697, 0.238], ["O", "2a", 0, 0, 0.3388], ["O", "4c", 0.2589, 0, 0.5161], ["O", "4d", 0, 0.2304, 0.9049], ["O", "4e", 0.5, 0.1743, 0.1809], ["O", "8f", 0.1993, 0.2138, 0.119], ["O", "8f", 0.2434, 0.1196, 0.8805], ["O", "8f", 0.2625, 0.0758, 0.2554], ["O", "8f", 0.2981, 0.2165, 0.3891]], "relaxed_in": "r²SCAN", "starting_structure": "a calculated one from the Materials Project"}, "values": {"refractive_index_at_long_wavelengths": 1.53, "electronic_permittivity": 2.33, "refractive_index_at_589_nm": 1.54, "refractive_index_at_589_nm_by_polarisation": {"along a": 1.53, "along b": 1.54, "along c": 1.54}, "birefringence_at_long_wavelengths": 0.011, "birefringence_at_589_nm": 0.011, "abbe_number": 75, "onset_of_direct_absorption_at_1_per_μm_eV": 6.42, "onset_above_band_gap_eV": 0.35, "onset_of_direct_absorption_at_10_per_μm_eV": 8.3, "direct_absorption_at_589_nm_per_μm": 0, "efficiency_of_an_ideal_solar_cell_0.5_μm_thick_by_direct_absorption_percent": 0.0}, "ground_state": {"method": "r²SCAN", "program": "dft", "energy_above_hull_meV_per_atom": 7, "magnetic_order": "none"}, "notes_on_the_results": {"notes": ["Every transition is moved up by 1.05 eV, which makes the least direct gap 6.17 eV, as in HSE06. The band gap in HSE06 is 6.08 eV, and without phonons nothing is absorbed between the two.", "The transition across r²SCAN's least direct gap, at Γ, is weak: its Kane energy 2|p|²/m is 0.07 eV, as a mean over polarisations (0.00 along a, 0.02 along b and 0.19 along c). That is summed over the 2 transitions within about 0.03 eV of the lowest. The first transition at that point whose mean Kane energy is 1 eV or more lies 1.55 eV higher.", "Some polarisation reaches 1 per μm at 6.35 eV, and at 6.53 eV all of them do, a spread of 0.18 eV. By axis, it is first reached at 6.35 eV along a, 6.53 eV along b and 6.42 eV along c.", "The remaining notes are on the crystal's structure and ground state.", "Another structure of this formula, a measured one (COD 1528018) in space group Amm2 too but with its atoms arranged differently, lies 6 meV per atom below the crystal."]}, "run_times": {"this_property": ["HSE06 single point with band energies (39 atoms, 8 k-points, bands at 2 k-points): 30 s on 16 vCPUs (AMD EPYC).", "r²SCAN single point with independent-particle optics (39 atoms, 36 k-points, 244 bands, k·p interpolation between the k-points): 47 s on 16 vCPUs (AMD EPYC).", "r²SCAN single point with independent-particle optics (39 atoms, 36 k-points, 1 k-point for the optics, 78 empty bands): 26 s on 16 vCPUs (AMD EPYC).", "Together these used 27 vCPU-minutes."]}}